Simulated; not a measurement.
{"formula": "Ta3RuRh2", "space_group": "Imma", "property": "relaxed structure and formation energy", "method": {"name": "r²SCAN", "program": "dft", "known_error": "On alloys and other crystals with few anions or none in our tests, it missed measured formation enthalpies by 0.05 eV per atom and volumes by 1.5% on average. Its competing phases and elements may have used any of our builds. Put on one zero, their energies agreed within 0.13 meV per atom in nine of ten, but about one magnetic run in fifty ended in another state."}, "notes": ["A learned potential took the relaxation's first steps, and DFT finished it. No distortion of lower symmetry was looked for, except any that an order of spins or orbitals brings, so the crystal may be unstable against one.", "The values with spin–orbit coupling rest on a further run, with no atom moved. All the others leave it out.", "The hull is built from a list of measured and predicted phases of these elements, in the same method. Most of those were relaxed by a learned potential and then loosely by DFT, which in a few left the potential's cell as it was.", "In our tests the cohesive energies of 22 transition metals missed by 0.4 eV per atom on average, and a compound carries its elements' errors in proportion.", "The states at the Fermi level are averaged over about 0.1 eV.", "A label such as Ta1 counts that element's sites, in the structure's order.", "The formation energy is relative to bcc Ta, hcp Ru and fcc Rh.", "Our list of phases has no other structure of this formula, so none was compared."], "values": {"formation_energy_eV_per_atom": -0.428, "energy_above_hull_meV_per_atom": 65, "cohesive_energy_eV_per_atom": 7.27, "band_gap_eV": 0.0, "states_at_fermi_level_per_eV_per_atom": 0.84, "unenhanced_sommerfeld_coefficient_mJ_per_K2_per_mol_of_atoms": 1.98, "density_g_per_cm3": 14.99, "volume_Å3_per_atom": 15.69, "magnetic_order": "none", "formation_energy_with_spin_orbit_eV_per_atom": -0.433, "band_gap_with_spin_orbit_eV": 0.0, "states_at_fermi_level_with_spin_orbit_per_eV_per_atom": 0.85, "dimensions_of_bonding": 3, "is_polar": false, "nearest_neighbours_Å": {"Ta–Ru": 2.72, "Ta–Rh": 2.75}, "neighbours": {"Ta1": "2 Ru at 2.72 Å, 6 Rh (4 at 2.77 and 2 at 2.79 Å) and 4 Ta at 2.92 Å [cuboctahedron]", "Ta2": "3 Ru (2 at 2.73 and 1 at 2.76 Å), 5 Rh at 2.75 to 2.81 Å and 4 Ta (2 at 2.89 and 2 at 2.92 Å) [cuboctahedron]", "Ru": "8 Ta (2 at 2.72, 4 at 2.73 and 2 at 2.76 Å), 2 Rh at 2.94 Å and 2 Ru at 3.01 Å [cuboctahedron]", "Rh1": "8 Ta (2 at 2.75, 4 at 2.77 and 2 at 2.80 Å), 2 Rh at 2.87 Å and 2 Ru at 2.94 Å [cuboctahedron]", "Rh2": "8 Ta (2 at 2.78, 2 at 2.79 and 4 at 2.81 Å) and 4 Rh at 2.87 Å [cuboctahedron]"}, "lowest_mixture_of_other_formulas": [{"formula": "TaRh2", "space_group": "I4_1/amd", "share_of_atoms": 0.4, "formation_energy_eV_per_atom": -0.633, "structure_is_from": "our own calculations"}, {"formula": "TaRu", "space_group": "P2/m", "share_of_atoms": 0.333, "formation_energy_eV_per_atom": -0.429, "structure_is_from": "our own calculations"}, {"formula": "Ta3Rh", "space_group": "Pm-3n", "share_of_atoms": 0.267, "formation_energy_eV_per_atom": -0.364, "structure_is_by_analogy": true}], "energy_above_that_mixture_meV_per_atom": 65}, "structure": {"cell": {"a": 4.128, "b": 7.391, "c": 12.34}, "sites": [["Ta", "4a", 0, 0, 0], ["Ta", "8h", 0, 0.0086, 0.3322], ["Ru", "4e", 0, 0.25, 0.1615], ["Rh", "4e", 0, 0.25, 0.5076], ["Rh", "4e", 0, 0.25, 0.8309]], "relaxed_in": "r²SCAN", "before_relaxation": {"source": "a calculated one from the Alexandria database", "space_group": "Imma", "cell": {"a": 4.134, "b": 7.456, "c": 12.481}, "sites": [["Ta", "4a", 0, 0, 0], ["Ta", "8h", 0, 0.0088, 0.3321], ["Ru", "4e", 0, 0.25, 0.1616], ["Rh", "4e", 0, 0.25, 0.5073], ["Rh", "4e", 0, 0.25, 0.8309]]}}, "notes_on_the_results": {"notes": ["No lower state came from starting with parallel or opposed spins."]}, "run_times": {"relaxation_and_ground_state": ["The learned potential PET-MAD, first guess at the structure, which DFT may not use (12 atoms): 17 s on 4 vCPUs (AMD EPYC).", "r²SCAN single point, 13 runs (12 atoms): from 14 s to 43 s (both of those: 192 k-points, spin-polarised, light settings) on 4 vCPUs, summing to 6.5 min.", "r²SCAN single point, 7 runs: from 7 s (12 atoms, 192 k-points, spin-polarised, light settings) to 16 s (24 atoms, 96 k-points, spin-polarised, light settings) on 16 vCPUs (AMD EPYC), summing to 75 s.", "r²SCAN relaxation, 2 runs (12 atoms): 10 s (480 k-points, 5 steps) and 11 s (189 k-points, 6 steps) on 16 vCPUs (AMD EPYC).", "r²SCAN single point with band energies (12 atoms, 240 k-points, bands at 193 k-points): 19 s on 16 vCPUs (Intel Xeon).", "r²SCAN single point with density of states (12 atoms, 135 k-points, 1,080-point k-mesh for the density of states): 18 s on 16 vCPUs (Intel Xeon).", "r²SCAN+SOC single point with density of states (12 atoms, 135 k-points, 1,080-point k-mesh for the density of states): 46 s on 16 vCPUs (Intel Xeon).", "Together these used 75 vCPU-minutes."]}}